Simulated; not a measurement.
{"film": "amorphous In₂O₃", "defect": "two H in an oxygen vacancy", "method": "Plane-wave PAW DFT in VASP 6.6.1, with the potentials In_d, Ga_d_GW, Zn, O and H, at 450 eV, in a periodic amorphous cell of about 72 metal atoms, made self-consistent at the one k-point (¼, ¼, ¼). Each run begins with a rough one in PBEsol, which in a charged cell gives a BRMIX warning, as it starts from neutral atoms. Every run is a single point at a structure that r²SCAN relaxed in our DFT code, in a cell that a learned potential had quenched. A defect's structure is a minimum from a search about one site. It needn't be the lowest there, nor its charge the stable one. The cell has one defect for about 100 O, and a uniform background cancels any charge. Its O are matched to the perfect film's by the least movement, which also names any vacant site, and a distance from the defect is from the nearest of that site and its H. r²SCAN and LAK are meta-GGAs, and HSE06 is a screened hybrid. A quadrupole coupling, as NMR sees it, is C_Q = eQV_zz/h, where V_zz is the largest principal value in size of the electric field gradient at the nucleus, with the atoms at rest and no spin. η is that tensor's asymmetry, from 0 to 1, and near 1 the sign of C_Q means little. Q is 2.85783 for ²H, −25.58 for ¹⁷O, 772 for ¹¹⁵In, 107 for ⁷¹Ga and 122 for ⁶⁷Zn, in mb (Pyykkö, Mol. Phys. 116, 1328, 2018), the last good to 8%. The cores are frozen, so their polarisation is left out. The atoms described are any H, any hydroxyl's O, the nearest metal to any H on metal and, where electrons are trapped, the nearby metal or pair of metals whose spheres gain most s electrons in r²SCAN. Beside an H, those must also match the metals that hold the electrons in our DFT code. If that leaves no O or no metal, the most changed one is added, which is that within 4 Å whose 1s level the defect moves most, up or down. In, Ga and Zn count as bonded to O within 2.65, 2.35 and 2.5 Å, and to H within 2.45, 2.2 and 2.25, and H to O within 1.3.", "film's_making": "The film is modelled by 7 cubic, periodic and stoichiometric cells of 180 atoms, with no surface and no hydrogen of their own. A learned potential cooled each from a melt, at 30 K/ps from 1,900 to 700 K, at no pressure. Most compositions were cooled more slowly, but those like this one then tend to crystallise. 5 more of this film's cells were dropped for beginning to crystallise. r²SCAN relaxed the cells to zero pressure, though a cube keeps a shear stress of about 1 GPa, and aged them: it put a vacancy (neutral, and +2) or a proton at each O, or a hydride beside each metal atom, relaxed, undid that and relaxed again, and kept any form that was over 0.04 eV lower with no O–O or metal–metal bond. A wider search can still find lower ones. A sputtered or ALD film isn't made so, and its structure may differ.", "known_errors": "Against PySCF's r²SCAN with all electrons in 11 small molecules, the gradients at In, Ga and Zn were on average 10 to 12% too small with the usual potentials, and 2 to 4% with semicore ones, which free the next s and p shells. With either they were about 4% too small at O, and 3% too large at H. In four cells of amorphous InGaZnO₄, semicore potentials raised In's by 10%, Ga's by 9% and Zn's by 4%. No value here is corrected for that. In five defects' cells with the usual potentials, a cutoff of 600 eV or four k-points moved an element's in r²SCAN by under 1% on average. No larger cell was tried, and no second code has repeated a film.", "lab_check": "Against seven measured couplings of Zn, Ga and O in crystalline oxides and hydroxides, r²SCAN's median miss was 20%, which misses our bar of 15%, LAK's 20% and HSE06's 18%. r²SCAN's were 20 to 26% too small at three Ga, 43% at the one Zn, and up to 17% too large at three O. With semicore potentials, which we tried afterwards, its median miss was 18%. We found none at In or H, or in a film.", "series": "Quadrupole couplings: pairs of H in oxygen vacancies in amorphous In₂O₃", "cell": {"name": "cell 6, site 162", "atoms_with_no_defect": "In72 O108", "side_Å": 13.45, "film's_density_g/cm³": 6.77}, "charge": "+2", "hydrogen_is": "one H on metal and a hydroxyl", "metals_about_the_vacant_site_in_the_perfect_film": "In4", "atoms_within_4_Å_of_the_defect_or_described_below,_by_their_numbers_in_this_cell,_xyz_in_Å": "the vacant site: 0.03 0.18 0.28; H 179: 0.00 0.00 0.00; H 180: -0.77 1.68 1.80; O 162: -0.19 2.45 2.04; O 112: -1.81 0.48 2.46; In 53: 1.32 -0.50 -1.14; In 18: -1.68 0.41 -1.25; In 17: -1.24 -1.32 1.64; In 50: -0.58 1.12 4.14; O 90: -2.43 1.96 -0.06; In 28: -1.37 4.21 1.66; In 40: 1.85 1.76 1.81; O 122: 1.12 0.35 3.16; O 157: 2.73 0.65 0.10; O 105: -2.39 -1.43 -0.14; In 46: -3.57 1.59 1.72; O 151: -0.62 -0.75 -2.66; O 100: 0.61 -2.18 1.77; O 75: -3.01 3.52 2.77; O 124: -0.70 2.10 -2.20; O 132: 1.80 0.22 -3.00; O 120: 2.01 -2.33 -1.78; O 80: -0.64 4.58 -0.32; O 136: 2.15 3.52 0.58; O 178: -1.20 2.78 5.29; O 84: 0.15 5.25 2.66; O 144: -0.39 -3.85 -0.36", "nuclei": [{"nucleus": "²H of atom 179", "is": "an H on metal", "neighbours_(and_how_many_O_each_metal_has)": "In at 1.82 Å (4 O), In at 2.13 Å (5 O), In at 2.44 Å (4 O); nearest O at 2.79 and 2.81 Å", "C_Q_MHz": {"r²SCAN": 0.041, "LAK": 0.043, "HSE06": 0.042}, "η": {"r²SCAN": 0.47, "LAK": 0.48, "HSE06": 0.47}}, {"nucleus": "²H of atom 180", "is": "a hydroxyl's H", "neighbours_(and_how_many_O_each_metal_has)": "nearest O at 0.989 and 1.73 Å; its O has In at 2.15 Å (5 O), In at 2.17 Å (5 O), In at 2.52 Å (6 O)", "C_Q_MHz": {"r²SCAN": 0.221, "LAK": 0.219, "HSE06": 0.222}, "η": {"r²SCAN": 0.09, "LAK": 0.09, "HSE06": 0.09}}, {"nucleus": "¹⁷O of atom 162", "is": "a hydroxyl's O", "neighbours_(and_how_many_O_each_metal_has)": "In at 2.15 Å (5 O), In at 2.17 Å (5 O), In at 2.52 Å (6 O); H at 0.989 Å", "from_the_defect_Å": 0.99, "in_the_perfect_film": "In at 2.03 Å (5 O), In at 2.06 Å (6 O), In at 2.12 Å (6 O)", "moved_from_there_Å": 0.56, "in_the_perfect_film_in_r²SCAN": {"C_Q_MHz": 5.6, "η": 0.18}, "C_Q_MHz": {"r²SCAN": 4.62, "LAK": 4.56, "HSE06": 4.75}, "η": {"r²SCAN": 0.79, "LAK": 0.97, "HSE06": 0.73}}, {"nucleus": "¹¹⁵In of atom 53", "is": "the nearest metal to an H on metal", "neighbours": "O at 2.05, 2.06, 2.19 and 2.48 Å; H at 1.82 Å; nearest metal In at 3.14 Å", "from_the_defect_Å": 1.82, "in_the_perfect_film": "O at 2.06, 2.06, 2.06, 2.21 and 2.36 Å; nearest metal In at 3.10 Å", "moved_from_there_Å": 0.06, "in_the_perfect_film_in_r²SCAN": {"C_Q_MHz": -302, "η": 0.3}, "C_Q_MHz": {"r²SCAN": -285, "LAK": -280, "HSE06": -299}, "η": {"r²SCAN": 0.47, "LAK": 0.49, "HSE06": 0.47}}], "other_atoms_within_4_Å": {"columns": "the atom (and its neighbours), its distance from the defect in Å, C_Q in MHz in the perfect film in r²SCAN, the same here in r²SCAN, LAK and HSE06, and η here in r²SCAN", "rows": ["O 112 (In3, was In4) 1.72 2.68 4.27 4.03 4.48 0.43", "In 18 (5 O and 1 H, was 6 O) 2.13 98 -231 -229 -247 0.71", "In 17 (4 O and 1 H, was 5 O) 2.39 228 -177 -178 -190 0.32", "In 50 (6 O) 2.42 -157 244 242 257 0.66", "O 90 (In3, was In4) 2.51 4.22 4.95 4.54 5.25 0.22", "In 28 (5 O) 2.60 135 -158 -157 -168 0.54", "In 40 (5 O, was 6 O) 2.62 -217 307 302 325 0.24", "O 122 (In3) 2.69 3.28 4.66 4.25 4.98 0.33", "O 157 (In4) 2.74 1.82 1.89 1.79 1.98 0.76", "O 105 (In4) 2.79 5.08 5.15 4.83 5.39 0.40", "In 46 (6 O) 2.81 -120 -114 -115 -120 0.56", "O 151 (In4) 2.83 -2.75 -2.23 -2.14 -2.37 0.30", "O 100 (In3) 2.85 4.57 4.43 -4.11 4.72 0.97", "O 75 (In4) 3.06 3.07 -3.08 -2.93 3.26 0.99", "O 124 (In4) 3.12 3.51 3.35 3.08 3.59 0.37", "O 132 (In4) 3.51 2.20 2.24 2.08 2.38 0.44", "O 120 (In4) 3.55 -2.43 -2.65 -2.45 -2.81 0.41", "O 80 (In4) 3.59 -1.84 2.25 2.11 2.36 0.61", "O 136 (In3, was In4) 3.65 -3.90 -4.55 -4.23 -4.82 0.99", "O 178 (In4) 3.68 2.14 3.50 3.16 3.73 0.20", "O 84 (In3) 3.78 4.97 4.06 3.80 4.21 0.73", "O 144 (In3) 3.88 4.91 5.34 5.04 5.57 0.62"]}, "run_times": ["r²SCAN ground state, with core levels and field gradients, in VASP, 2 runs (180 to 181 atoms): 550 to 628 s each on 16 vCPUs (AMD EPYC).", "LAK ground state, with core levels and field gradients, in VASP (181 atoms): 685 s on 16 vCPUs (AMD EPYC).", "HSE06 ground state, with core levels and field gradients, in VASP (181 atoms): 2,740 s on 16 vCPUs (AMD EPYC)."]}